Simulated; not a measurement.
{"formula": "Y2CuInTe4", "space_group": "Cmcm", "property": "spin–orbit splittings at the band edges", "method": {"name": "r²SCAN with spin–orbit coupling", "program": "dft", "known_error": "In our tests on 11 semiconductors with no atom heavier than tellurium, r²SCAN's split-off energies were typically 5% under the measured ones (in Carrier and Wei, arXiv:cond-mat/0403409), while its gaps are usually too narrow, and its spin splittings have had only one test against measurement (Sakano et al., arXiv:1205.3005)."}, "notes": ["The bands, and so the gap, were made self-consistent with spin–orbit coupling, with no atom moved.", "The crystal has an inversion, which with time reversal keeps every level twofold, so no band's spins are split.", "Coordinates of k are in the reciprocal axes of the conventional cell.", "The remaining notes are on the crystal's structure and ground state.", "r²SCAN+rVV10 puts Cu's and Ag's filled d levels too high, so such a compound's gap is typically 0.6 to 1.1 eV too narrow, and can close."], "values": {"r²SCAN_gap_without_the_coupling_eV": 0.49, "r²SCAN_gap_with_the_coupling_eV": 0.46, "valence_top_at": "Γ", "conduction_bottom_at": "zone-boundary point k = (0, 1, 0)", "valence_spin_splitting_meV": 0, "valence_spin_splitting_coefficient_α_eV_Å": 0, "conduction_spin_splitting_meV": 0, "conduction_spin_splitting_coefficient_α_eV_Å": 0}, "structure": {"cell": {"a": 4.31, "b": 14.752, "c": 15.129}, "sites": [["Y", "8f", 0, 0.3644, 0.0661], ["Cu", "4c", 0, 0.843, 0.25], ["In", "4c", 0, 0.1135, 0.25], ["Te", "4a", 0, 0, 0], ["Te", "4c", 0, 0.4439, 0.25], ["Te", "8f", 0, 0.2721, 0.6176]], "relaxed_in": "r²SCAN+rVV10", "starting_structure": "a calculated one from the Alexandria database"}, "ground_state": {"method": "r²SCAN+rVV10", "program": "dft", "energy_above_hull_meV_per_atom": 62, "magnetic_order": "none"}, "notes_on_the_results": {"notes": ["Without the coupling, neither edge is a threefold level that lies clear of the other bands, so no split-off energy is given."]}, "run_times": {"this_property": ["r²SCAN single point, 2 runs (16 atoms): 11 s (24 k-points) and 24 s (80 k-points) on 4 vCPUs (AMD EPYC).", "r²SCAN single point with band energies, 2 runs (16 atoms, 54 k-points): 13 s (bands at 28 k-points) and 19 s (bands at 70 k-points) on 16 vCPUs (AMD EPYC).", "r²SCAN single point with band energies (16 atoms, 54 k-points, bands at 6 k-points): 19 s on 4 vCPUs (AMD EPYC).", "r²SCAN+SOC single point with band energies (16 atoms, 40 k-points, with a search for the band edges over many further k-points): 27 s on 16 vCPUs (AMD EPYC).", "Together these used 19 vCPU-minutes."]}}